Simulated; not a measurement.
{"formula": "C10H18CdO9", "space_group": "C2/c", "property": "Bader charges", "method": {"name": "r²SCAN+rVV10, with Bader's analysis of the density", "program": "our DFT code", "known_error": "In our tests on over 100 crystals, our DFT code's and VASP's mean charges of an element differed by 0.01 e in the median, and by about 0.3 e at most, in perchlorates, where our DFT code's match a calculation with all the electrons."}, "notes": ["Sites are numbered by element in the order of the structure's list, and are given only where an element's atoms differ by 0.05 e or more.", "A Bader charge is not an oxidation state: in a salt it's usually smaller, and in an alloy it also counts how the atoms share the space.", "Our own script averages the atoms' charges, and gives any maximum of the density on a bond between two like atoms of a non-metal or metalloid to those atoms.", "The remaining notes are on the crystal's structure and ground state.", "The gap in r²SCAN+rVV10 is typically 20 to 30% too narrow, by our tests."], "structure": {"cell": {"a": 7.432, "b": 8.091, "c": 22.542, "beta": 97.66}, "sites": [["Cd", "4e", 0, 0.2146, 0.25], ["H", "8f", 0.08, 0.4316, 0.7301], ["H", "8f", 0.0838, 0.2858, 0.0318], ["H", "8f", 0.1484, 0.2389, 0.5545], ["H", "8f", 0.1322, 0.3489, 0.9045], ["H", "8f", 0.1531, 0.4417, 0.3834], ["H", "8f", 0.1658, 0.1893, 0.6867], ["H", "8f", 0.1603, 0.0022, 0.417], ["H", "8f", 0.2124, 0.4113, 0.122], ["H", "8f", 0.2238, 0.3576, 0.6545], ["C", "8f", 0.0479, 0.1601, 0.0181], ["C", "8f", 0.0837, 0.1333, 0.5309], ["C", "8f", 0.1337, 0.0267, 0.0496], ["C", "8f", 0.1728, 0.1089, 0.1557], ["C", "8f", 0.2285, 0.4449, 0.8958], ["O", "4e", 0, 0.4968, 0.25], ["O", "8f", 0.0962, 0.002, 0.1846], ["O", "8f", 0.1613, 0.2611, 0.1672], ["O", "8f", 0.2227, 0.4891, 0.597], ["O", "8f", 0.2189, 0.3021, 0.6935]], "relaxed_in": "r²SCAN+rVV10", "starting_structure": "a measured one from the Crystallography Open Database"}, "values": {"mean_charges_e": {"Cd": 1.42, "H": 0.38, "C": 0.3, "O": -1.26}, "charges_of_unlike_sites_e": {"H1": 0.64, "H2": 0.08, "H3": 0.09, "H4": 0.05, "H5": 0.06, "H6": 0.65, "H7": 0.58, "H8": 0.64, "H9": 0.64, "C1": -0.07, "C2": -0.06, "C3": -0.05, "C4": 1.69, "C5": 0.01}, "mean_basin_volumes_Å3": {"Cd": 14.6, "H": 3.8, "C": 9.1, "O": 17.3}}, "ground_state": {"method": "r²SCAN+rVV10", "program": "our DFT code", "energy_above_hull_meV_per_atom": 82, "magnetic_order": "none"}, "notes_on_the_results": {"notes": ["The remaining notes are on the crystal's structure and ground state.", "Its volume ends 6% smaller than in the measured structure from which it began. The calculation leaves out thermal and zero-point expansion."]}, "run_times": {"this_property": ["Our DFT code, r²SCAN+rVV10 single point with Bader charges (76 atoms, 75 k-points): 43 s on 16 vCPUs (AMD EPYC)."]}}